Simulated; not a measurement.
{"formula": "KPrTe4", "space_group": "P4/nbm", "property": "effective masses", "method": {"name": "r²SCAN+rVV10 without spin–orbit coupling or phonons, as the bare bands' conductivity masses, averaged over each edge's carriers at 300 K", "program": "Our DFT code and BoltzTraP2 26.3.1", "known_error": "We have no test with 4f electrons in the core, and in our tests against HSE06 with spin–orbit coupling, r²SCAN's mean masses were 8% off for the electrons of 12 semiconductors and 13% off for the holes of nine, which were mostly too light."}, "notes": ["A carrier's mass is the harmonic mean over directions.", "The distance to the next band is the least at one k-point, among the states within 0.1 eV of the edge.", "Spin–orbit coupling on its heavy atoms can change the masses markedly.", "Real 4f levels, which are left out, can lie within the gap, and then take the place of a band edge.", "Coordinates of k are in the reciprocal axes of the conventional cell.", "The remaining notes are on the crystal's structure and ground state.", "Pr is calculated as trivalent, with its 4f electrons held in the core, so their moment and levels are left out. Its PAW file is pslibrary's, regenerated with an added f projector that was set by agreement with VASP.", "Without spin–orbit coupling, a narrow gap in r²SCAN+rVV10 of a compound of Sb, Te, Hg or Tl can be too wide as well as too narrow.", "The ground state's values with spin–orbit coupling are our DFT code's without it, plus the changes that VASP finds in r²SCAN, since our DFT code can't add it with our PAW files that hold 4f electrons in the core."], "values": {"electron_mass_mₑ": 0.52, "electron_masses_by_direction_mₑ": {"in the ab plane": 0.36, "along c": 6.4}, "electron_density_of_states_mass_mₑ": 2.4, "effective_density_of_conduction_states_at_300_K_per_cm3": 9.5e+19, "conduction_bottom_at": "near k = (0.29, 0.29, 0)", "distance_to_the_next_conduction_band_eV": 0.2, "hole_mass_mₑ": 0.39, "hole_masses_by_direction_mₑ": {"in the ab plane": 0.26, "along c": 14}, "hole_density_of_states_mass_mₑ": 0.77, "effective_density_of_valence_states_at_300_K_per_cm3": 1.7e+19, "valence_top_at": "Γ", "distance_to_the_next_valence_band_eV": 0.68}, "structure": {"origin_choice": 2, "cell": {"a": 6.946, "c": 8.707}, "sites": [["K", "2a", 0.25, 0.25, 0], ["Pr", "2b", 0.25, 0.25, 0.5], ["Te", "8m", 0.1078, 0.8922, 0.2789]], "relaxed_in": "r²SCAN+rVV10", "starting_structure": "a measured one from the Crystallography Open Database"}, "ground_state": {"method": "r²SCAN+rVV10", "program": "our DFT code", "energy_above_hull_meV_per_atom": 0, "magnetic_order_without_4f_moments": "none"}, "run_times": {"this_property": ["Our DFT code, r²SCAN+rVV10 single point with band energies, 6 runs (12 atoms, 64 k-points): from 9 s (bands at 24 k-points) to 27 s (bands at 250 k-points) on 16 vCPUs (AMD EPYC), summing to 2.1 min.", "Our DFT code, r²SCAN+rVV10 single point with band energies (12 atoms, 64 k-points, bands at 1 k-point): 15 s on 4 vCPUs (AMD EPYC).", "BoltzTraP2, band interpolation and Boltzmann transport (12 atoms, 5 bands, 624 irreducible k-points): 10 s on 4 vCPUs (AMD EPYC).", "Together these used 35 vCPU-minutes."]}}